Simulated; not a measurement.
{"formula": "Sc6PtP2S3", "space_group": "C2/m", "property": "plasma frequency and Fermi velocity", "method": {"name": "r²SCAN", "program": "The DFT code and BoltzTraP2 26.3.1", "known_error": "In our tests on 28 metals, its plasma frequencies missed the measured ones by 13% in the median and were mostly too high, most of all in the magnets Fe and FeSn, at 1.7 and 2.6 times the measured."}, "notes": ["BoltzTraP2 interpolated the bands from 5538 irreducible k-points. The sums over the Fermi surface are at 300 K, without spin–orbit coupling. The plasma frequency is Drude's, unscreened. All electrons are taken to have one mean free path λ, which isn't calculated. Correlations that make electrons heavier are left out."], "structure": {"cell": {"a": 16.406, "b": 3.714, "c": 7.54, "beta": 103.86}, "sites": [["Sc", "4i", 0.1688, 0, 0.0894], ["Sc", "4i", 0.1703, 0, 0.5777], ["Sc", "4i", 0.4991, 0, 0.748], ["Pt", "2a", 0, 0, 0], ["P", "4i", 0.3339, 0, 0.6671], ["S", "2c", 0, 0, 0.5], ["S", "4i", 0.3318, 0, 0.1683]], "relaxed_in": "r²SCAN", "starting_structure": "a calculated one from the Alexandria database"}, "values": {"plasma_frequency_eV": 2.81, "rms_fermi_velocity_1e5_m_per_s": 3.49, "resistivity_times_mean_free_path_1e-16_ohm_m2": 23.4, "lowest_plasma_frequency_eV": 2.06, "highest_plasma_frequency_eV": 3.32, "resistivity_times_mean_free_path_along_best_axis_1e-16_ohm_m2": 18.4, "resistivity_times_mean_free_path_along_worst_axis_1e-16_ohm_m2": 38.4}, "ground_state": {"method": "r²SCAN", "program": "dft", "energy_above_hull_meV_per_atom": 70, "magnetic_order": "none"}, "notes_on_the_results": {"notes": ["The plasma frequency is 3.32 eV along b, 2.92 at 2° from c and 2.06 at 2° from the normal to the bc plane, with a root mean square of 2.81. On their own k-mesh, these sums have 0.46 states per eV and atom at the Fermi level.", "The resistivity times λ is 18.4 × 10⁻¹⁶ Ω m² along b, 21.0 at 3° from c and 38.4 at 3° from the normal to the bc plane, with a harmonic mean of 23.4."]}, "run_times": {"this_property": ["r²SCAN single point with band energies, 11 runs (12 atoms, 240 k-points): from 12 s (bands at 112 k-points) to 51 s (bands at 1,846 k-points) on 16 vCPUs (AMD EPYC), summing to 5.2 min.", "BoltzTraP2, band interpolation and Boltzmann transport, 4 runs (12 atoms, 4 bands): from 3 s (112 irreducible k-points) to 18 s (1,897 irreducible k-points) on 4 vCPUs (AMD EPYC), summing to 28 s.", "BoltzTraP2, band interpolation and Boltzmann transport (12 atoms, 4 bands, 5,538 irreducible k-points): 73 s on 32 vCPUs (AMD EPYC).", "Together these used 2.1 vCPU-hours."]}}